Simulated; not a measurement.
{"formula": "CuCoSnS4", "space_group": "Imma", "property": "effective masses", "method": {"name": "r²SCAN without spin–orbit coupling or phonons, as the bare bands' conductivity masses, averaged over each edge's carriers at 300 K", "program": "The DFT code and BoltzTraP2 26.3.1", "known_error": "We have no test on the edges of a gap that may lie between d levels, whose masses depend strongly on the functional."}, "notes": ["A carrier's mass is the harmonic mean over directions.", "The distance to the next band is the least at one k-point, among the states within 0.1 eV of the edge.", "Coordinates of k are in the reciprocal axes of the conventional cell.", "The remaining notes are on the crystal's structure and ground state.", "r²SCAN puts Cu's and Ag's filled d levels too high, so such a compound's gap is typically 0.6 to 1.1 eV too narrow, and can close."], "caution": "Some of these results are doubtful; see the notes after them.", "values": {"electron_mass_mₑ": 0.71, "electron_masses_by_direction_mₑ": {"along b": 0.63, "along a": 0.72, "along c": 0.79}, "electron_density_of_states_mass_mₑ": 1.8, "effective_density_of_conduction_states_at_300_K_per_cm3": 5.8e+19, "conduction_bottom_at": "near k = (0.42, 0.52, 0.01)", "distance_to_the_next_conduction_band_eV": 0.0, "hole_mass_mₑ": 1.6, "hole_masses_by_direction_mₑ": {"along c": 1.3, "along b": 1.7, "along a": 1.8}, "hole_density_of_states_mass_mₑ": 3.2, "effective_density_of_valence_states_at_300_K_per_cm3": 1.4e+20, "valence_top_at": "near k = (0, 0, 0.17)", "distance_to_the_next_valence_band_eV": 0.0}, "structure": {"cell": {"a": 7.002, "b": 7.135, "c": 9.988}, "sites": [["Cu", "4e", 0, 0.25, 0.6321], ["Co", "4c", 0.25, 0.25, 0.25], ["Sn", "4a", 0, 0, 0], ["S", "8h", 0, 0.0318, 0.2519], ["S", "8i", 0.2454, 0.25, 0.4804]], "relaxed_in": "r²SCAN", "starting_structure": "a calculated one from the Alexandria database"}, "ground_state": {"method": "r²SCAN", "program": "dft", "energy_above_hull_meV_per_atom": 3, "magnetic_order": "none"}, "notes_on_the_results": {"notes": ["HSE06 puts the conduction bottom at Γ, so the electrons' masses may differ from these.", "HSE06 puts the valence top at Γ, so the holes' masses may differ from these.", "The gap of these bands, 0.57 eV, is well under HSE06's with spin–orbit coupling, 1.39, but HSE06 can overstate the gaps of such compounds, so either may be the nearer."]}, "run_times": {"this_property": ["r²SCAN single point with band energies, 6 runs (14 atoms, 5×5×5 k-mesh): from 7 s (bands at 46 k-points) to 30 s (bands at 260 k-points) on 16 vCPUs (AMD EPYC), summing to 2.1 min.", "r²SCAN single point with band energies (14 atoms, 5×5×5 k-mesh, bands at 2 k-points): 16 s on 4 vCPUs (AMD EPYC).", "BoltzTraP2, band interpolation and Boltzmann transport (14 atoms, 8 bands, 791 irreducible k-points): 26 s on 4 vCPUs (AMD EPYC).", "Together these used 37 vCPU-minutes."]}}